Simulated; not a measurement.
{"step": "Pt(CH3)2(CO)2* → Pt(CH3)2(CO)* + CO*", "covered_by": "H*, 4 in the cell, or 2.5 a nm²", "face": "PtSi(011)", "about": "Part of a network of reactions for the thermal atomic layer deposition of PtSi on itself. The slab was cut from the crystal at rev-vdW-DF2's lattice (a = 5.657, b = 3.626, c = 5.967 Å), and is 8.2 Å thick, with its lowest 50% of atoms held and Si outermost. In rev-vdW-DF2 it had the lowest surface energy of 37 endings of 9 low-index faces that aren't polar, each in its smallest cell, at chemical potentials midway between those of the film's equilibria with its two neighbouring solids. In rev-vdW-DF2's tests of this slab with Cl, CO and an adatom, a finer k-mesh than the energies' moved an energy of adsorption by up to 0.02 eV (1.4%), and more held layers by 0.11 eV (9.7%), where the percentages are of those energies' mean size.", "method": "Plane-wave PAW DFT in our DFT code. rev-vdW-DF2 made the structures and vibrations, from starts that learned potentials proposed, and r²SCAN+rVV10, optB88-vdW and RPBE are single points on those structures. optB88-vdW is close kin to rev-vdW-DF2, so their agreement shows little. RPBE has no dispersion, so it binds large fragments too weakly, to the slab and to each other. A star marks what is adsorbed. Energies are electronic, with no zero-point energy unless they say so. PET-MAD ran with D3 dispersion. The slab is Pt48Si48, with its lowest 48 atoms held, in a cell of 1.58 nm² by 27.5 Å, with a dipole correction. Its k-mesh is 2×2 shifted for structures and 2×2 shifted for energies, which are extrapolated from a Gaussian smearing of 0.2 eV. Each energy had a search for lower electronic states. rev-vdW-DF2's also tested for a magnet, and the other methods have spin only where it found one. In a bond or a structure the slab's atoms are marked (s) and the layer's (l), and z is from the slab's highest atom under the layer alone. Atoms count as bonded within 1.22 times the sum of their covalent radii plus 0.1 Å, and hollows of different stacking aren't told apart. Wavenumbers are with the slab held still, so by the reduced mass the stretch of a bond to one of its atoms is too low, by up to about half where that atom is much the lighter. The layer is held still too, so the stretch of a heavy atom's bond to one of its light atoms can be several times too low. The layer's copies are spectators, and whatever the equation names is added to them. Every structure has that same count, which stay whole on the slab but are arranged anew, and its energy is taken against the layer alone, as its own search arranged it, which needn't be the lowest way. What is added can squeeze the spectators into the rest of a small cell, which can cost more than on a wide face at this coverage. Only a metal atom that is added, bare or in a complex, may bond to spectators, and not if one of its ligands is their like. Any other bond to one counts as another species, and so as another step. Whether such a layer would form, or last at a process's temperature, isn't tested here. Each reactant and product is at its lowest found, in a cell of its own with the whole layer. But Pt(CH3)2(CO)2* was sought by landing the free molecule, so a lower form may lie behind a barrier. A path may pass through such a form, and the values still count from the given one.", "the_layer_alone_in_rev-vdW-DF2": {"copies_by_their_bonds": {"H to 1 Si": 4}}, "search": "The learned potential PET-MAD began 18 scans and 40 guesses with the bonds half made, tried tops in 112 further arrangements of the spectators, and refined the lowest. DFT tried 3 of its lowest paths, and a lower one may exist. Moves between sites, of the spectators too, are taken to be faster than the step.", "known_errors": ["Against 15 barriers of small molecules on Ru, Rh, Ir and NiAl, derived from measurements (three are those of functionals that match molecular beams, one of them RPBE), the mean absolute error was 0.41 eV (46% of the mean size) in rev-vdW-DF2, 0.50 (55%) in r²SCAN+rVV10, 0.35 (39%) in optB88-vdW and 0.16 (18%) in RPBE. On average rev-vdW-DF2 put the 7 from the gas 0.56 eV (77%) too low, the 5 splittings on the surface 0.29 eV (31%) too low and the 3 recombinations 0.28 eV (22%) too high. In rev-vdW-DF2, 29 differences between them of over 0.2 eV (0.87 on average) were 58% off, and 86% had the right sign. So rev-vdW-DF2 missed our pass mark (0.2 eV and 25%, with differences under 50% off and 85% right in sign). RPBE met it. Trends between faces are barely tested. No measured case had a halogen, a precursor or a large ligand, or was on Mo or a silicide.", "In all 26 whole reactions that were checked against tabulated enthalpies (of metal halides, carbonyls and RuO₄), all four methods put the way from the gaseous precursor to the film too far uphill, by a mean 1.6 to 1.9 eV a molecule (47% to 57% of the mean size). Their spread doesn't show this error, and how it's shared among the steps is unknown.", "That check is of clean faces. Among spectators only two values were checked, water's binding among O on Ru and CO's barrier to burning among O on Rh (with 0.44 of a layer, against the measured 0.5), and the mean absolute error was 0.18 eV (20% of the mean size) in rev-vdW-DF2, 0.33 (37%) in r²SCAN+rVV10, 0.18 (21%) in optB88-vdW and 0.27 (30%) in RPBE. These are too few for a pass.", "A lower arrangement may exist. A fragment that is no step's reactant has seldom had such a start.", "Of 161 random states and tops on covered faces, a search twice as long from another seed found one lower by over 0.1 eV for 29 (18%), by 1.12 eV at most, and only a higher one for 25. It found one for 1 of the 2 that had none.", "In 14 random cases with no spin in the narrower cells, VASP's r²SCAN+rVV10 gave the saddles' heights over their two ends within 0.008 eV of this program's on average (1.0% of their mean size), and 0.04 eV at worst."], "outcome": "On the lowest proposed path DFT couldn't converge this step's saddle, so the barrier is only an estimate, which may be too high or too low. The top is no stationary point: DFT relaxed it with its reacting coordinates held where PET-MAD's path was highest, and with springs on any other bond within the adsorbate that was about to part. ", "top_above_the_reactants_eV": {"clean": {"rev-vdW-DF2": 0.52, "r²SCAN+rVV10": 0.4, "optB88-vdW": 0.61, "RPBE": 0.62}}, "top_above_the_free_molecule_eV": {"clean": {"rev-vdW-DF2": -0.83, "r²SCAN+rVV10": -1.23, "optB88-vdW": -0.83, "RPBE": 0.42}}, "entrance": "PET-MAD pressed the molecule through the layer onto the slab and lifted it off in several ways, and DFT relaxed only the highest point of the lowest one or two, with the height of its centre held and springs that keep its bonds from stretching far, which can raise it. A point whose layer then moved by over 0.8 Å is passed over, so the easiest way in may be lower. It lay 3.2 Å from the slab, and at -0.68 eV against the free molecule in rev-vdW-DF2. So no clear barrier over the gas was seen, but the potential may hide one further in. In rev-vdW-DF2 it takes 0.6 eV/Å to hold it there, so it's on a steep slope, and the top lies elsewhere.", "in_rev-vdW-DF2": {"apart": {"Pt(CH3)2(CO)2*": "Pt to 1 Si; C to 1 Si"}, "at_the_top": {"bonds_to_the_slab_Å": {"Pt1–Si(s)": [2.44], "Pt1–Pt(s)": [2.91], "C2–Si(s)": [2.23], "C10–Si(s)": [1.9]}, "own_bonds_Å": {"Pt1–C2": 2.19, "Pt1–C6": 2.13, "C10–O11": 1.16, "Pt1–C12": 1.88, "C12–O13": 1.15}, "bader_charge_e": -0.81, "bader_charges_e": {"Pt1": 0.16, "C2": -0.42, "C6": -0.13, "C10": 0.53, "O11": -1.05, "C12": 1.03, "O13": -1.1}, "work_function_eV": {"the_layer_alone": 4.96, "with_it": 4.61}, "wavenumbers_cm-1": "24i 35 44 45 70 74 91 105 118 138 141 251 261 283 337 346 431 443 462 476 511 708 751 784 831 1194 1242 1355 1398 1417 1420 1876 2022 2833 2955 2956 3045 3048 3064", "to_the_nearest_spectators_Å": ["O13–H(l) 3.41", "O11–H(l) 3.63", "H4–H(l) 4.26"]}}, "doubts": ["Some of these results are doubtful; see the notes after them."], "notes_on_the_results": {"doubts": ["On PET-MAD 6 of 56 starts of Pt(CH3)2(CO)2* broke up, so it may split where it reaches the slab, as most of those starts put it in a ready hole in the layer. Its state is only the lowest that stayed whole.", "On PET-MAD 23 of 112 starts of Pt(CH3)2(CO)2* on the clean face broke up, so it may split as it lands. Its state is only the lowest that stayed whole."]}, "run_times": ["a search for a fragment's layers with the learned potential PET-MAD (133 atoms): 5,691 s on 16 vCPUs (AMD EPYC).", "anneals by molecular dynamics, and relaxations with a learned potential, and not DFT (100 atoms): 104 s on one shared H100.", "relaxations with a learned potential, and not DFT (100 atoms): 1 s on one shared H100.", "rev-vdW-DF2 relaxation of a slab in our DFT code, 4 runs (100 atoms): 81 to 150 s each on 16 vCPUs (AMD EPYC).", "rev-vdW-DF2 single point on a slab in our DFT code, with a search for lower electronic states, 4 runs (100 to 113 atoms): 68 to 984 s each on 16 vCPUs (AMD EPYC, Intel Xeon).", "a search for a fragment's poses with the learned potential PET-MAD (109 atoms): 2,418 s on 16 vCPUs (Intel Xeon).", "a search for a step's saddles with the learned potential PET-MAD, 2 runs (109 to 113 atoms): 2,084 to 2,515 s each on 16 vCPUs (Intel Xeon).", "a search for a fragment's poses among spectators with the learned potential PET-MAD (113 atoms): 786 s on 16 vCPUs (Intel Xeon).", "rev-vdW-DF2 search for a saddle and its ends in our DFT code, with the learned potential PET-MAD choosing the steps (113 atoms): 5,075 s on 16 vCPUs (Intel Xeon).", "r²SCAN+rVV10 single point on a slab in our DFT code, with a search for lower electronic states, 2 runs (100 to 113 atoms): 244 to 440 s each on 16 vCPUs (AMD EPYC, Intel Xeon).", "optB88-vdW single point on a slab in our DFT code, with a search for lower electronic states, 2 runs (100 to 113 atoms): 57 to 112 s each on 16 vCPUs (AMD EPYC, Intel Xeon).", "RPBE single point on a slab in our DFT code, with a search for lower electronic states, 2 runs (100 to 113 atoms): 51 to 102 s each on 16 vCPUs (Intel Xeon).", "rev-vdW-DF2 force constants of an adsorbate by finite differences in our DFT code, 3 runs (113 atoms): 1,103 to 2,154 s each on 16 vCPUs (Intel Xeon)."]}